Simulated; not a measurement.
{"formula": "LuBiO3", "space_group": "C2/c", "property": "spontaneous polarisation and its reversal", "method": {"name": "the symmetry of the structure as r²SCAN relaxed it, within 0.03 Å", "program": "dft", "known_error": "A shallow polar well can be lost in this method, as that of SbSI, a real ferroelectric, was in our tests."}, "notes": ["The values leave out spin–orbit coupling.", "The remaining notes are on the crystal's structure and ground state.", "With spin–orbit coupling a gap in r²SCAN is usually too narrow, so it needn't be nearer the real one than the gap without."], "structure": {"cell": {"a": 10.25, "b": 6.096, "c": 10.459, "beta": 108.45}, "sites": [["Lu", "4c", 0.25, 0.25, 0], ["Lu", "4e", 0, 0.2497, 0.25], ["Bi", "8f", 0.1362, 0.1689, 0.6347], ["O", "8f", 0.0774, 0.1713, 0.0792], ["O", "8f", 0.1489, 0.0356, 0.8274], ["O", "8f", 0.1673, 0.4593, 0.368]], "relaxed_in": "r²SCAN", "starting_structure": "a calculated one from the Alexandria database"}, "values": {"spontaneous_polarisation_μC_per_cm2": 0}, "ground_state": {"method": "r²SCAN", "program": "dft", "energy_above_hull_meV_per_atom": 31, "magnetic_order": "none"}, "notes_on_the_results": {"notes": ["The polar starting structure relaxes into one that isn't polar, and so has nothing to reverse.", "The remaining notes are on the crystal's structure and ground state.", "The crystal's relaxation began in space group Cc with 20 atoms in the primitive cell, and ended within 0.03 Å of the higher symmetry of space group C2/c.", "Without spin–orbit coupling, a wide gap in r²SCAN of an oxide of Bi is typically within about 10% of the measured edge of absorption."]}}